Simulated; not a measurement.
{"formula": "Sr2MgSn2", "space_group": "C2/m", "property": "orbital make-up of the electronic states", "method": {"name": "r²SCAN, with Löwdin's projections of the states", "program": "our DFT code", "known_error": "In our tests on 61 crystals, our DFT code and VASP agreed within 0.05 eV on a centre and 1 point on a share nine times in ten, but another choice of orbitals often changes a share by 10 to 60% of itself, and typically moves a centre by 0.1 eV, or by 0.3 for an early metal's d and 0.7 for a metal's p."}, "notes": ["Our DFT code projects the states on free atoms' orbitals, made orthogonal by Löwdin's method, and our own script averages over energy, so counts and shares are approximate.", "A shell's centre is the mean energy of the middle 80% of its filled states, over all its element's atoms, and its marks are the means around their 10% and 90% points. Its count includes its share of the bonds, so a formally empty shell has one too.", "Energies are from the Fermi level, and states are counted down to −17 eV. A shell may have gaps between its marks, so its centre is a mean and needn't be a level. Weight in a distant band can pull a mark far out, and the centre too.", "Densities of states are of both spins, and are converged to about 5%, except beside narrow peaks and in dips. Those at the Fermi level are averaged over about 0.1 eV, so beside a steep edge they take in its tail.", "The rest of the states lies in shells that aren't named, such as most elements' outer s, or in no orbital, as between the atoms. Most metals' empty p shells aren't projected on, so their neighbours' counts and shares take in part of that weight.", "The empty d shell of Sr is projected on for the shares, and not for the counts.", "The d shell of Sr is wide enough to take in part of the neighbours' states, so its weight at the Fermi level can be too high.", "These states are calculated without spin–orbit coupling, which would split Sn 5p."], "structure": {"cell": {"a": 12.314, "b": 5.018, "c": 11.842, "beta": 119.32}, "sites": [["Sr", "4i", 0.0026, 0, 0.1752], ["Sr", "4i", 0.1798, 0, 0.5997], ["Mg", "4i", 0.282, 0, 0.1331], ["Sn", "4i", 0.3619, 0, 0.9314], ["Sn", "4i", 0.4815, 0, 0.6175]], "relaxed_in": "r²SCAN", "starting_structure": "a calculated one from the Alexandria database"}, "values": {"filled_shells": {"Sn 5s": {"electrons_per_atom": 1.7, "centre_eV": -7.48, "lower_mark_eV": -8.7, "upper_mark_eV": -4.8}, "Sn 5p": {"electrons_per_atom": 4.0, "centre_eV": -2.08, "lower_mark_eV": -4.1, "upper_mark_eV": -0.9}}, "states_at_the_fermi_level_per_eV_per_atom": 0.1, "mean_states_per_eV_per_atom_in_ranges_from_the_fermi_level": {"−1.5 to 0 eV": 0.44, "−0.3 to 0 eV": 0.099, "0 to 0.3 eV": 0.43, "0 to 1.5 eV": 0.53}, "shares_at_the_fermi_level_percent": {"Sr 4d": 44, "Sn 5p": 31, "Sn 5s": 5, "the rest": 20}, "states_at_the_fermi_level_per_eV_per_atom_of_its_element": {"Sr 4d": 0.11, "Sn 5s": 0.014, "Sn 5p": 0.079}}, "ground_state": {"method": "r²SCAN", "program": "our DFT code", "energy_above_hull_meV_per_atom": 37, "magnetic_order": "none"}, "notes_on_the_results": {"notes": ["Within 1.5 eV of the Fermi level the density of states, per eV and atom and averaged over about 0.1 eV, is highest (0.86) at −1.25 eV. It stays above half of that from −2.73 to −0.88 eV, which reaches beyond those 1.5 eV. Within 1.5 eV of the Fermi level it is lowest (0.076) at −0.10 eV."]}, "run_times": {"this_property": ["Our DFT code, r²SCAN single point with density of states, 2 runs (10 atoms, 8×8×8 k-mesh, 15×15×15 k-mesh for the density of states): 2.1 min each on 16 vCPUs (AMD EPYC).", "Of these, the runs added for the analysis of the shells (methods run: r²SCAN) used 34 vCPU-minutes.", "Of these, the runs added for the analysis of the Fermi level (methods run: r²SCAN) used 34 vCPU-minutes.", "A calculation may also rest on runs that weren't added for it."]}}